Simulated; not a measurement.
{"formula": "LaY3(BO3)4", "space_group": "R32", "property": "Raman spectrum", "method": {"name": "harmonic modes at Γ, from force constants, Born charges and Raman tensors by perturbation theory in r²SCAN, with Placzek's formula for a powder's areas at 532 nm and 300 K, off resonance", "program": "The DFT code, with our own scripts for the modes, their symmetries and their areas", "known_error": "In our tests on 40 insulators, half of 110 measured Raman lines were met within 1.4%, and nine in ten within 7%; none of those crystals had an imaginary mode at Γ."}, "notes": ["Strongest means of largest area. Widths aren't calculated, and a narrow line may stand taller.", "Only a few kinds of bond are examined in naming a mode's motion, so it may also stretch others.", "Stability away from Γ wasn't calculated.", "The remaining notes are on the crystal's structure and ground state.", "The gap in r²SCAN is typically 20 to 30% too narrow, by our tests."], "caution": "Some of these results are doubtful; see the notes after them.", "values": {"lines_allowed_by_symmetry": 26, "strongest_line_cm-1": null, "strongest_line_percent_of_area": null, "strongest_line_efficiency_1e-9_per_cm_per_sr": null, "total_efficiency_1e-9_per_cm_per_sr": null, "lines": [{"frequency_cm-1": 25, "symmetry": "E", "area_percent_of_strongest": null, "kinetic_energy_and_motion": "O 36%, La 34%, Y 30%"}, {"frequency_cm-1": 106, "symmetry": "E", "area_percent_of_strongest": null, "kinetic_energy_and_motion": "Y 42%, O 40%"}, {"frequency_cm-1": 126, "symmetry": "A1", "area_percent_of_strongest": null, "kinetic_energy_and_motion": "Y 64%, O 28%"}, {"frequency_cm-1": 136, "symmetry": "E", "area_percent_of_strongest": null, "kinetic_energy_and_motion": "O 63%, Y 22%"}, {"frequency_cm-1": 176, "symmetry": "E", "area_percent_of_strongest": null, "kinetic_energy_and_motion": "O 54%, Y 22%, La 20%"}, {"frequency_cm-1": 191, "symmetry": "E", "area_percent_of_strongest": null, "kinetic_energy_and_motion": "O 74%, Y 19%"}, {"frequency_cm-1": 206, "symmetry": "E", "area_percent_of_strongest": null, "kinetic_energy_and_motion": "Y 59%, O 32%"}, {"frequency_cm-1": 250, "symmetry": "A1", "area_percent_of_strongest": null, "kinetic_energy_and_motion": "O 70%, Y 26%"}, {"frequency_cm-1": 254, "symmetry": "E", "area_percent_of_strongest": null, "kinetic_energy_and_motion": "O 87%"}, {"frequency_cm-1": 297, "symmetry": "E", "area_percent_of_strongest": null, "kinetic_energy_and_motion": "O 76%; stretches Y–O"}, {"frequency_cm-1": 341, "symmetry": "E", "area_percent_of_strongest": null, "kinetic_energy_and_motion": "O 74%, Y 18%; stretches Y–O"}, {"frequency_cm-1": 347, "symmetry": "E", "area_percent_of_strongest": null, "kinetic_energy_and_motion": "O 82%; turns BO₃ groups"}, {"frequency_cm-1": 387, "symmetry": "E", "area_percent_of_strongest": null, "kinetic_energy_and_motion": "O 84%; turns BO₃ groups"}, {"frequency_cm-1": 410, "symmetry": "A1", "area_percent_of_strongest": null, "kinetic_energy_and_motion": "O 86%; turns BO₃ groups"}, {"frequency_cm-1": 575, "symmetry": "E", "area_percent_of_strongest": null, "kinetic_energy_and_motion": "O 90%; bends BO₃ groups"}, {"frequency_cm-1": 614, "symmetry": "A1", "area_percent_of_strongest": null, "kinetic_energy_and_motion": "O 91%; bends BO₃ groups"}, {"frequency_cm-1": 621, "symmetry": "E", "area_percent_of_strongest": null, "kinetic_energy_and_motion": "O 89%; bends BO₃ groups"}, {"frequency_cm-1": 644, "symmetry": "E", "area_percent_of_strongest": null, "kinetic_energy_and_motion": "O 88%; bends BO₃ groups"}, {"frequency_cm-1": 740, "symmetry": "E", "area_percent_of_strongest": null, "kinetic_energy_and_motion": "B 74%, O 26%; bends BO₃ groups"}, {"frequency_cm-1": 952, "symmetry": "A1", "area_percent_of_strongest": null, "kinetic_energy_and_motion": "O 99%; stretches B–O symmetrically"}, {"frequency_cm-1": 953, "symmetry": "E", "area_percent_of_strongest": null, "kinetic_energy_and_motion": "O 99%; stretches B–O symmetrically"}, {"frequency_cm-1": 975, "symmetry": "A1", "area_percent_of_strongest": null, "kinetic_energy_and_motion": "O 99%; stretches B–O symmetrically"}, {"frequency_cm-1": 1237, "symmetry": "E", "area_percent_of_strongest": null, "kinetic_energy_and_motion": "B 75%, O 25%; stretches B–O antisymmetrically"}, {"frequency_cm-1": 1255, "symmetry": "E", "area_percent_of_strongest": null, "kinetic_energy_and_motion": "B 76%, O 24%; stretches B–O antisymmetrically"}, {"frequency_cm-1": 1265, "symmetry": "A1", "area_percent_of_strongest": null, "kinetic_energy_and_motion": "B 74%, O 26%; stretches B–O antisymmetrically"}, {"frequency_cm-1": 1276, "symmetry": "E", "area_percent_of_strongest": null, "kinetic_energy_and_motion": "B 72%, O 28%; stretches B–O antisymmetrically"}], "optical_modes_by_where_symmetry_allows_them": {"Raman": "7A1", "infrared": "12A2", "Raman and infrared": "19E"}, "mean_electronic_permittivity": 3.18}, "structure": {"cell": {"a": 10.147, "c": 8.536}, "sites": [["La", "3a", 0, 0, 0], ["Y", "9d", 0.5375, 0, 0], ["B", "3b", 0, 0, 0.5], ["B", "9e", 0.4609, 0, 0.5], ["O", "9e", 0.5962, 0, 0.5], ["O", "9e", 0.8646, 0, 0.5], ["O", "18f", 0.0061, 0.2018, 0.1731]], "relaxed_in": "r²SCAN", "starting_structure": "a calculated one from the Alexandria database"}, "ground_state": {"method": "r²SCAN", "program": "dft", "energy_above_hull_meV_per_atom": 45, "magnetic_order": "none"}, "notes_on_the_results": {"notes": ["Its lines under 50 cm⁻¹ aren't counted among the strongest, in the shares or in the efficiencies. They lie close to the laser's own line, and their areas go nearly as the inverse square of an unsure frequency. As calculated, and in percent of the strongest line above 50 cm⁻¹, the area is 186 at 25 cm⁻¹.", "By the unsettled areas, the line of largest area above 50 cm⁻¹, at 347 cm⁻¹ and of symmetry E, has an efficiency of 18.6 × 10⁻⁹ per cm and steradian, and 17% of the area of all the transverse lines above 50 cm⁻¹. Together, they have 107 × 10⁻⁹ per cm and steradian.", "The line at 1255 cm⁻¹ is 82% as strong as the strongest, so a small error could make them change places.", "No strongest line or area counts as a value, since the structure is unstable as calculated.", "For the three strongest lines above 50 cm⁻¹ by the unsettled areas, the sites with at least 15% of the kinetic energy are: O3 (45%) and O1 (36%) in the E line at 347 cm⁻¹; B2 (47%) and B1 (29%) in the E line at 1255 cm⁻¹; O3 (57%) in the E line at 297 cm⁻¹. An element's sites are numbered in the structure's order.", "An imaginary frequency means that in r²SCAN the crystal would distort along that vibration. Moving the atoms along the vibration at 41i cm⁻¹ would lower the space group to R3.", "Polar modes are given at their transverse frequencies, with only the Raman area that is scattered within about 15 cm⁻¹ of those. Their longitudinal and oblique waves scatter at other frequencies, up to 1392 cm⁻¹, and are left out of the lines, the total and the shares.", "An imaginary mode, A2 at 41i cm⁻¹, isn't Raman-active, and so isn't among the lines."]}, "run_times": {"this_property": ["r²SCAN DFPT Γ-point phonons, permittivity and Born charges with their ground state (20 atoms, 54 k-points, further k-points of its own for the field's response): 49 s on 16 vCPUs (Intel Xeon).", "r²SCAN DFPT Raman tensors and χ⁽²⁾ with their ground state (20 atoms, 3×3×3 k-mesh, further k-points of its own for the field's response): 48 s on 16 vCPUs (Intel Xeon).", "Together these used 26 vCPU-minutes."]}}